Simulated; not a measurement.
{"formula": "LaInGeSe4", "space_group": "P2_1", "property": "refractive index and optical absorption", "method": {"name": "r²SCAN+rVV10 by independent particles, moved to HSE06's gap, without excitons, local fields, phonons or spin–orbit coupling", "program": "dft", "known_error": "In our tests on 54 crystals with direct gaps over 1.2 eV, it missed the refractive index measured below the gap by 3% on average, while Abbe numbers were about a quarter too high, and absorption near the edge was often only half the measured."}, "notes": ["r²SCAN+rVV10 misplaces the f levels of La, so the transitions from or to them are unreliable.", "The onsets share the error of HSE06's gap. In our tests on 150 semiconductors to which it gave 1 to 4 eV, HSE06 missed the measured gap by 0.3 eV on average, and was up to about 1 eV too narrow in ionic ones.", "Coordinates of k are in the reciprocal axes of the conventional cell.", "The remaining notes are on the crystal's structure and ground state.", "The gap in r²SCAN+rVV10 is typically 20 to 30% too narrow, by our tests."], "caution": "Some of these results are doubtful; see the notes after them.", "structure": {"cell": {"a": 6.873, "b": 7.046, "c": 8.628, "beta": 107.65}, "sites": [["La", "2a", 0.2317, 0, 0.0564], ["In", "2a", 0.2707, 0.9546, 0.5669], ["Ge", "2a", 0.2169, 0.5259, 0.8073], ["Se", "2a", 0.0089, 0.2539, 0.7678], ["Se", "2a", 0.0261, 0.2739, 0.2442], ["Se", "2a", 0.4151, 0.5683, 0.0836], ["Se", "2a", 0.4182, 0.5396, 0.6311]], "relaxed_in": "r²SCAN+rVV10", "starting_structure": "a calculated one from the Open Quantum Materials Database"}, "values": {"refractive_index_at_long_wavelengths": 2.85, "electronic_permittivity": 8.1, "refractive_index_at_589_nm": 3.34, "refractive_index_at_589_nm_by_polarisation": {"along b": 3.12, "at 38° from a": 3.2, "at 20° from c": 3.66}, "birefringence_at_long_wavelengths": 0.21, "birefringence_at_589_nm": 0.539, "abbe_number": null, "onset_of_direct_absorption_at_1_per_μm_eV": 1.92, "onset_above_band_gap_eV": 0.38, "onset_of_direct_absorption_at_10_per_μm_eV": 2.38, "direct_absorption_at_589_nm_per_μm": 2.0, "efficiency_of_an_ideal_solar_cell_0.5_μm_thick_by_direct_absorption_percent": 20.1}, "ground_state": {"method": "r²SCAN+rVV10", "program": "dft", "energy_above_hull_meV_per_atom": 120, "magnetic_order": "none"}, "notes_on_the_results": {"notes": ["Every transition is moved up by 0.41 eV, which makes the least direct gap 1.73 eV, as in HSE06. The band gap in HSE06 is 1.54 eV, and without phonons nothing is absorbed between the two.", "The transition across r²SCAN+rVV10's least direct gap, at a point near k = (0.07, 0, −0.42), is weak: its Kane energy 2|p|²/m is 0.23 eV, as a mean over polarisations. The first transition at that point whose mean Kane energy is 1 eV or more lies 0.61 eV higher.", "Some polarisation reaches 1 per μm at 1.75 eV, and at 2.26 eV all of them do, a spread of 0.51 eV. The first polarisation lies at 39° from c and the last along b, 90° apart.", "Up to 9 eV, the mean ε₂, smoothed by 0.1 eV, has peaks of 5.0 at 2.8 eV, 12 at 4.5 eV and 11 at 5.4 eV.", "Light of 589 nm lies above the direct gap, so the index there is the real part of a complex one, which we haven't tested and which can change fast with the wavelength. The mean index rises by 0.2076 from 656 to 486 nm, for an Abbe number of 11.3, which doesn't count, since the crystal absorbs at or near those wavelengths.", "Sunlight (AM1.5G) offers 27.5 mA/cm² above the band gap of 1.54 eV, of which a film 500 nm thick on a mirror, with no reflection at its front, absorbs 17.6 by direct transitions. With only the radiative loss of a perfect absorber with that gap, a film's efficiency would be 20.1%."]}, "run_times": {"this_property": ["HSE06 single point with band energies (14 atoms, 40 k-points, bands at 4 k-points): 45 s on 32 vCPUs (Intel Xeon).", "r²SCAN+rVV10 single point with independent-particle optics (14 atoms, 48 k-points, 24-point k-mesh for the optics, 197 bands, k·p interpolation between the k-points): 2.2 min on 4 vCPUs (AMD EPYC).", "r²SCAN+rVV10 single point with independent-particle optics (14 atoms, 48 k-points, 1 k-point for the optics, 47 empty bands): 70 s on 4 vCPUs (AMD EPYC).", "Together these used 38 vCPU-minutes."]}}